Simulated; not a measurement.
{"subject": "a clean grain boundary", "material": "Au (fcc)", "boundary": "Σ17 (530)[001] symmetric tilt boundary", "method": "Plane-wave PAW DFT in our DFT code, at 0 K, without vibrations or spin–orbit coupling. The cell is a periodic bicrystal of 72 atoms, with two equivalent boundaries about 13 Å apart. r²SCAN relaxed its atoms (to 0.01 eV/Å, from a shaken start in place of the program's test for saddles) and its third vector, with the other two held at r²SCAN's bulk lattice. The boundary's energy is the bicrystal's excess over the perfect crystal, on the same k-points in the plane. The work of separation is the energy to part one boundary into two faces in the same repeat, so it has no plastic work and no larger reconstruction. The faces are as the cut leaves them, and may keep part of the boundary. r²SCAN relaxed the faces on a coarser mesh, and their energy is on the bicrystal's. The values in PBEsol and RPBE are single points on r²SCAN's structures, scaled evenly to each method's own bulk volume. The bicrystal's mesh has 72 k-points, a Gaussian smearing of 0.15 eV is extrapolated to none, and the smooth cutoff's middle is 450 eV in r²SCAN, 450 eV in PBEsol and 450 eV in RPBE. The search for lower electronic states was on for these energies.", "search": "Potentials only proposed the structures. 1,075 trials, many with annealing, varied the grains' slide and the boundary's number of atoms, in repeats of up to 2 coincidence cells. Most ran on the learned potential NEP89, and the learned potential PET-MAD ranked the best. The first two searches, which were independent, ended on the same energy. r²SCAN relaxed 4 candidates, and this is the lowest that ended soundly, or the simplest within 0.003 J/m² plus 0.7% of it. The cut is the weakest that the potential found among 58 flat and wavy ones, with the two weakest compared in r²SCAN.", "lab_check": "This sort missed its lab check, of clean boundaries in metals. The median of three of our higher-energy boundaries stood for a polycrystal. The energies were measured hot, and ours are at 0 K. Works of separation are unchecked.", "our_tests": "These are of samples from all our crystals. Of 62 boundaries searched again, about three times as long and from other seeds, 4 fell by 3 to 5% in energy and no other by over 1%. In 30, grains 1.7 times as thick changed the energy by 1.3% on average (at most 6.5%), and the excess volume by 0.03 Å (10% of its mean). Relaxing 13 again, with no symmetry and the program's own tolerances and test for saddles, left 12 within 0.5%, while one grain of the other transformed. On six, VASP's r²SCAN was within 3% of our DFT code's in the work of separation, and in the energy within 4%, or 0.003 J/m² for a twin of 0.02.", "geometry": {"relation": "The upper grain is the lower one turned by 180° about the boundary's normal.", "disorientation_deg": 28.1, "lower_grain's_directions": {"x": "[001]", "y": "[3-50]"}, "r²SCAN_lattice_constants_A": [4.124, 4.124, 4.124], "in_series": ["symmetric tilt about [001], at 61.9° (the tilt angle, which is 0° on (100))"]}, "boundary_energy_J_m2": {"r²SCAN": 0.416, "PBEsol": 0.54, "RPBE": 0.346}, "work_of_separation_J_m2": {"r²SCAN": 1.82, "PBEsol": 2.03, "RPBE": 1.06}, "agreement": "The methods agree on the sign of the boundary's energy, and span 47% of r²SCAN's value. The methods agree on the sign of the work of separation, and span 53% of r²SCAN's value.", "r²SCAN_plain_faces": {"about": "r²SCAN relaxed the perfect crystal's slab, 14 Å thick or more and in its smallest repeat, at the flat cut on this plane that the potential found weakest. Where the grains' planes differ, it's the mean of their two slabs. The work to those faces is the work of that cleaving less the boundary's energy.", "work_of_cleaving_the_perfect_crystal_J_m2": 2.23, "work_of_separation_to_those_faces_J_m2": 1.81}, "r²SCAN_form": {"about": "A bond joins atoms within 3.52 Å. An atom is disturbed if its nearest shells, of twelve or more atoms, lie, as a root mean square, over a tenth of the shortest bond from their places in either grain. A hole's radius is the distance from its middle to the nearest nucleus. Counts are for one boundary.", "excess_volume_A3_per_A2": 0.31, "repeat_in_coincidence_cells": 1, "repeat's_area_A2": 49.6, "the_boundary's_plane_is": "a glide plane", "disturbed_atoms_per_nm2": 24.2, "net_bonds_missing_per_nm2": 12.1, "bonds_cut_in_separation_per_nm2": 46.4, "shortest_distances_A": {"bicrystal": {"Au–Au": 2.65}, "bulk": {"Au–Au": 2.92}}, "roomiest_hole's_radius_A": {"bicrystal": 2.25, "bulk": 2.06}}, "r²SCAN_sites": {"about": "The 12 most disturbed of the boundary's unlike sites, and then the bulk's.", "columns": ["element", "height_over_the_boundary_A", "in_each_repeat", "bonds", "shortest_bond_A", "mean_bond_A", "voronoi_volume_A3", "bader_charge_e"], "rows": [["Au", 0.62, 2, 10, 2.65, 2.85, 17.5, -0.04], ["Au", 0.64, 2, 13, 2.9, 3.06, 19.9, 0.03], ["Au", 2.02, 2, 10, 2.65, 2.84, 17.7, -0.03], ["Au", 0.72, 2, 11, 2.84, 2.92, 18.5, -0.01], ["Au", 1.23, 2, 11, 2.79, 2.95, 19.2, 0.01], ["Au", 2.62, 2, 11, 2.79, 2.94, 18.9, 0.0], ["Au", 2.11, 2, 12, 2.8, 2.94, 17.8, 0.0], ["Au", 3.27, 2, 12, 2.73, 2.92, 17.5, 0.0], ["Au", 2.36, 2, 12, 2.87, 2.94, 17.9, 0.01], ["Au", 4.68, 2, 12, 2.74, 2.92, 17.5, 0.0], ["Au", 3.75, 2, 12, 2.86, 2.94, 17.9, 0.01], ["Au", 3.59, 2, 12, 2.84, 2.92, 17.6, 0.0], ["Au", "bulk", null, 12, 2.92, 2.92, 17.5, 0.0]]}, "r²SCAN_other_forms": [{"repeat_in_coincidence_cells": 1, "boundary_energy_J_m2": 0.427, "excess_volume_A3_per_A2": 0.35}, {"repeat_in_coincidence_cells": 2, "boundary_energy_J_m2": 0.435, "excess_volume_A3_per_A2": 0.36}], "r²SCAN_structure": {"about": "The relaxed bicrystal, in Cartesian Å. One boundary lies at z = 13.04, and the other at about 0.", "cell": [[4.124, 0.0, 0.0], [0.0, 12.025, 0.0], [0.0, 0.0, 26.08]], "atoms": ["Au 3.09 5.13 0.62", "Au 3.09 8.29 0.64", "Au 1.03 0.55 0.72", "Au 1.03 3.36 1.23", "Au 3.09 10.84 2.02", "Au 1.03 6.32 2.11", "Au 3.09 1.73 2.36", "Au 1.03 9.07 2.62", "Au 3.09 4.50 3.27", "Au 1.03 11.99 3.59", "Au 3.09 7.44 3.75", "Au 1.03 2.77 4.19", "Au 3.09 10.21 4.68", "Au 1.03 5.66 4.91", "Au 3.09 1.05 5.29", "Au 1.03 8.47 5.57", "Au 3.09 3.88 6.02", "Au 1.03 11.30 6.41", "Au 3.09 6.73 6.63", "Au 1.03 2.13 7.02", "Au 3.09 9.56 7.47", "Au 1.03 4.96 7.75", "Au 3.09 0.35 8.13", "Au 1.03 7.83 8.36", "Au 3.09 3.24 8.85", "Au 1.03 10.60 9.29", "Au 3.09 6.04 9.46", "Au 1.03 1.51 9.77", "Au 3.09 8.97 10.42", "Au 1.03 4.29 10.68", "Au 3.09 11.72 10.93", "Au 1.03 7.19 11.02", "Au 3.09 2.65 11.81", "Au 3.09 5.46 12.32", "Au 1.03 9.75 12.40", "Au 1.03 0.88 12.42", "Au 1.03 6.89 13.66", "Au 1.03 3.74 13.68", "Au 3.09 11.48 13.76", "Au 3.09 8.66 14.27", "Au 1.03 1.18 15.06", "Au 3.09 5.71 15.15", "Au 1.03 10.30 15.40", "Au 3.09 2.96 15.66", "Au 1.03 7.52 16.31", "Au 3.09 0.03 16.63", "Au 1.03 4.59 16.79", "Au 3.09 9.25 17.23", "Au 1.03 1.82 17.72", "Au 3.09 6.36 17.95", "Au 1.03 10.98 18.33", "Au 3.09 3.55 18.61", "Au 1.03 8.15 19.06", "Au 3.09 0.72 19.45", "Au 1.03 5.29 19.67", "Au 3.09 9.89 20.06", "Au 1.03 2.46 20.51", "Au 3.09 7.06 20.79", "Au 1.03 11.68 21.17", "Au 3.09 4.19 21.40", "Au 1.03 8.79 21.89", "Au 3.09 1.43 22.33", "Au 1.03 5.98 22.50", "Au 3.09 10.52 22.81", "Au 1.03 3.05 23.46", "Au 3.09 7.74 23.72", "Au 1.03 0.31 23.97", "Au 3.09 4.83 24.06", "Au 1.03 9.37 24.85", "Au 1.03 6.56 25.36", "Au 3.09 2.27 25.44", "Au 3.09 11.15 25.46"]}, "run_times": ["search for the boundary's low forms, on the learned potential NEP89 (in LAMMPS) and the learned potential PET-MAD, 2 runs: 260 to 287 s each on 16 vCPUs (AMD EPYC).", "r²SCAN relaxation of the bulk, in our DFT code (1 atoms): 11 s on 16 vCPUs (AMD EPYC).", "r²SCAN relaxation of one form of the boundary, with single points of it and of the perfect crystal, in our DFT code, 3 runs (68 to 72 atoms): 157 to 219 s each on 16 vCPUs (AMD EPYC).", "r²SCAN relaxation of one form of the boundary, with single points of it and of the perfect crystal, in our DFT code (142 atoms): 226 s on 32 vCPUs (AMD EPYC).", "r²SCAN single points of the bicrystal and the perfect crystal, in our DFT code, 3 runs (68 to 142 atoms): 58 to 59 s each on one H100.", "search for the weakest cut, on the learned potential PET-MAD (72 atoms): 40 s on 16 vCPUs (Intel Xeon).", "r²SCAN relaxation and single point of the cleaved cell, in our DFT code, 3 runs (40 to 72 atoms): 32 to 56 s each on one H100.", "PBEsol relaxation of the bulk, in our DFT code (1 atoms): 11 s on 16 vCPUs (AMD EPYC).", "PBEsol single points of the bicrystal and the perfect crystal, in our DFT code (72 atoms): 33 s on one H100.", "PBEsol single point of the cleaved cell, in our DFT code (72 atoms): 32 s on one H100.", "RPBE relaxation of the bulk, in our DFT code (1 atoms): 11 s on 16 vCPUs (AMD EPYC).", "RPBE single points of the bicrystal and the perfect crystal, in our DFT code (72 atoms): 29 s on one H100.", "RPBE single point of the cleaved cell, in our DFT code (72 atoms): 22 s on one H100.", "search for the perfect crystal's weakest flat cut, on the learned potential PET-MAD (40 atoms): 31 s on 8 vCPUs (AMD EPYC)."]}